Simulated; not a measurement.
{"material": "A free film of monoclinic (P2₁/c) HfO2 with (110) faces, 8 layers of cations thick, at its crystal's own lattice, with 3 × (H2O taken up) on each face of the cell", "series": ["A free film of monoclinic (P2₁/c) HfO2 with (110) faces, 8 layers of cations thick, at its crystal's own lattice, with both faces ended alike. What changes is the ending.", "A free film of HfO2 with faces that come from the fluorite cube's {110}, 8 layers of cations thick, at its crystal's own lattice, with 3 × (H2O taken up) on each face of the cell. What changes is the phase and its face.", "A free film of monoclinic (P2₁/c) HfO2 with (110) faces, 8 layers of cations thick, at its crystal's own lattice, with n × (H2O taken up) on each face of the cell. What changes is the number n.", "A free film of a compound in the phase monoclinic (P2₁/c) with (110) faces, 8 layers of cations thick, at its crystal's own lattice, with 3 × (H2O taken up) on each face of the cell. What changes is the compound."], "method": "Plane-wave PAW DFT in VASP 6.6.1, with static nuclei and a 600 eV cutoff, on a neutral periodic film of Hf16O38H12 with 14 Å of vacuum and a dipole correction. It was cut from the crystal's r²SCAN+rVV10 structure (indexed on a cell of 5.087, 5.183 and 5.249 Å at 90.0°, 99.3° and 90.0°), with a face of 5.249 × 7.262 Å at 96.5°. Energies are on a 2×1 k-mesh that is shifted off Γ. Levels are on a 2×2 one with Γ, which can miss a band's edge, and so are HSE06's energies, as differences from r²SCAN+rVV10's. One-shot HSE06 is HSE06's energy and levels on r²SCAN+rVV10's orbitals, without self-consistency. There is no vibrational energy, substrate or electrode. The learned potential PET-MAD, with an electrostatic term of ours, relaxed 1343 arrangements of a face on 3 cuts of the crystal, with the inside held, and then 77 whole films. With its steps, r²SCAN+rVV10 relaxed 3 structures, and this is the lowest that keeps the phase. The others ended +0.10 and +0.24 eV from it. No larger cell was searched, and no other phase unless the film fell into it. Every atom was free, with no symmetry. The other functionals' values are single points on that structure and on its crystal's. By our own marks, a film keeps its phase if at most a twentieth of its middle layers' bonds break, as few are new, and as vectors they lie within 0.42 Å of the crystal's on average. A bond that moves by over 1.2 Å counts as broken.", "known_errors": ["r²SCAN+rVV10's adsorption energies of water, with no vibrations, against 10 heats measured on oxides' powders: 39% off on average (our mark is 25%), and 10 are too large in size; the changes between them are 59% off (mark 50%), and 26 of 33 go the right way. This missed our marks.", "r²SCAN+rVV10's adsorption energies of water and ammonia, with no vibrations, against 6 from thermal desorption off single faces of TiO2 and MgO: 24% off on average (our mark is 25%), and 5 are too large in size; the changes between them are 40% off (mark 50%), and 6 of 6 go the right way. This met our marks.", "r²SCAN+rVV10's surface energies with water, against 7 measured on powders: 62% off on average (our mark is 25%), and 0 are too large in size; the changes between them are 92% off (mark 50%), and 13 of 17 go the right way. This missed our marks.", "The crystals' ionisation energies in HSE06, one-shot or self-consistent, against 9 from photoemission on oxides and GaN: 7% off on average (our mark is 10%), and 3 are too large in size; the changes between them are 71% off (mark 50%), and 24 of 27 go the right way. This missed our marks.", "A search with twice the effort, from another seed, found a lower form, by over 0.02 J/m², in 3 of 34 films with an ending or moved ions that keep their phase. The largest gain was 0.09 J/m², or 8% of their mean surface energy.", "The records give the forms so found, but a film with no such start may have missed as much.", "With hydrogen on the faces, the levels depend on which of several nearly tied arrangements is lowest. In 33 of our first 94 watered films with several forms, those within 0.1 eV of each other differed by over 0.5 eV in the vacuum's step, and by up to 1.9 eV, or 30% of an ionisation energy.", "In PBEsol, Quantum ESPRESSO's energies for each area differ from VASP's by 1.1% on average, in 82 of our bare films.", "On average over the 348 of our bare HfO2 films that had both, one-shot HSE06 differs from self-consistent HSE06 by 0.3% in the energy for each area, +0.05 eV (+0.6%) in the ionisation energy and +0.13 eV (+2.5%) in the gap.", "Another code, our DFT code, with its own PAW files, puts the polar, antipolar and tetragonal crystals' r²SCAN+rVV10 energies over the monoclinic's within 2.1 meV per cation of VASP's, and within 3.5%."], "thickness_at_the_crystal's_density_nm": 1.44, "r²SCAN+rVV10_phase": "Of the 78 bonds that its middle has as cut, it has broken 0, and it has made 0 new. As vectors they lie 0.04 Å from the crystal's. The coordination there is 6.8. So it keeps its phase.", "energies": {"about": "The film's energy over that of its crystal and the gases, for the area of its two faces, so it's their mean. The cell takes up 6 H2O, as free molecules at 0 K.", "surface_energy_J_per_m2": {"r²SCAN+rVV10": -0.279, "r²SCAN": -0.325, "PBEsol": -0.374, "LDA": -0.666, "one-shot HSE06": -0.216}, "the_compound's_usual_phase": "monoclinic (P2₁/c)", "the_film's_energy_over_that_phase's_crystal_and_the_gases_meV_per_cation": {"r²SCAN+rVV10": -82.4, "r²SCAN": -96.1, "PBEsol": -110.5, "LDA": -196.9, "one-shot HSE06": -63.8}, "coverage": "7.92 × (H2O taken up) per nm²", "energy_of_the_change_from_the_bare_film_eV": {"for": "each (H2O taken up)", "r²SCAN+rVV10": -1.717, "r²SCAN": -1.566, "PBEsol": -1.5, "LDA": -1.88, "one-shot HSE06": -1.364, "methods_agree_on_the_sign": "yes"}}, "r²SCAN+rVV10_stress": {"about": "The film's stress beyond its crystal's, as the mean of its two faces. It's positive where a face would shrink, and x is along the cell's first axis.", "surface_stress_N_per_m": {"xx": 0.72, "yy": 0.17, "xy": 0.44}}, "levels_eV": {"the_top's_vacuum_over_the_bottom's": {"r²SCAN+rVV10": -0.01, "r²SCAN": -0.01, "PBEsol": -0.01, "LDA": -0.01}, "about_the_edges": "Against the vacuum beside each face. The film's own edges are its last filled and first empty levels, wherever in the film they lie. The crystal's edges are those of the bulk, placed by the mean potential at the middle layers' cations, so they leave out surface states and confinement.", "the_film's_own_edges": {"r²SCAN+rVV10": {"top": {"ionisation_energy": 6.15, "electron_affinity": 1.4}, "bottom": {"ionisation_energy": 6.16, "electron_affinity": 1.41}, "gap": 4.75}, "one-shot HSE06": {"top": {"ionisation_energy": 6.89, "electron_affinity": 0.93}, "bottom": {"ionisation_energy": 6.91, "electron_affinity": 0.95}, "gap": 5.96}}, "the_crystal's_edges": {"r²SCAN+rVV10": {"top": {"ionisation_energy": 6.12, "electron_affinity": 1.56}, "bottom": {"ionisation_energy": 6.13, "electron_affinity": 1.58}, "gap": 4.56}, "one-shot HSE06": {"top": {"ionisation_energy": 6.86, "electron_affinity": 1.1}, "bottom": {"ionisation_energy": 6.87, "electron_affinity": 1.11}, "gap": 5.75}}, "change_in_the_crystal's_ionisation_energy_from_the_bare_film_as_the_faces'_mean": {"r²SCAN+rVV10": -0.06, "one-shot HSE06": -0.07, "methods_agree_on_the_sign": "yes"}}, "r²SCAN+rVV10_structure": {"about": "Coordinations are Hoppe's effective ones, with their weighted bond lengths. An anion's charge is Bader's, with its hydrogens'. A face's anions are those down to 1.2 Å under its outer layer of cations.", "space_group_within_0.05_A": "P-1", "its_cut_leaves_two_like_faces": true, "the_crystal": {"coordination": 6.8, "bond_A": 2.125, "bader_charge_e": 2.65, "anions": ["4 O on 3 cations at 2.08 Å, -1.30 e", "4 O on 4 cations at 2.19 Å, -1.35 e"]}, "layers_of_cations_from_the_top": {"coordination": [6.6, 6.8, 6.7, 6.8, 6.8, 6.7, 6.8, 6.6], "bond_A": [2.123, 2.125, 2.127, 2.127, 2.127, 2.127, 2.125, 2.123], "bader_charge_e": [2.67, 2.66, 2.66, 2.66, 2.66, 2.66, 2.66, 2.67]}, "spacings_between_them_A": [1.554, 2.062, 1.533, 2.082, 1.533, 2.062, 1.554], "their_changes_from_the_crystal's_percent": [3.4, -1.9, 2.0, -0.9, 2.0, -1.9, 3.3], "each_face's_anions_and_any_foreign_ones_inside": {"top": ["3 O on 3 cations at 2.08 Å, -1.30 e", "2 OH on 1 cation at 2.10 Å, -0.69 e", "1 OH on 2 cations at 2.14 Å, -0.68 e", "1 OH on 3 cations at 2.26 Å, -0.69 e", "1 OH2 on 1 cation at 2.19 Å, -0.01 e"], "bottom": ["3 O on 3 cations at 2.08 Å, -1.30 e", "2 OH on 1 cation at 2.10 Å, -0.69 e", "1 OH on 2 cations at 2.14 Å, -0.68 e", "1 OH on 3 cations at 2.26 Å, -0.69 e", "1 OH2 on 1 cation at 2.19 Å, -0.01 e"]}, "cell_A": [[5.249, 0.0, 0.0], [-0.822, 7.215, 0.0], [0.0, 0.0, 31.4]], "fractional_positions": {"H": "0.8524 0.1785 0.7769; 0.0069 0.7790 0.7737; 0.2363 0.0515 0.7580; 0.4881 0.2013 0.7517; 0.4943 0.5313 0.7343; 0.6198 0.9755 0.7263; 0.4062 0.8344 0.2737; 0.5314 0.2790 0.2657; 0.5384 0.6089 0.2483; 0.7901 0.7588 0.2420; 0.0203 0.0304 0.2264; 0.1741 0.6313 0.2231", "O": "0.1514 0.8281 0.7569; 0.2920 0.1871 0.7525; 0.7815 0.1948 0.7491; 0.3818 0.5137 0.7100; 0.5509 0.8934 0.7034; 0.8971 0.5352 0.7018; 0.0519 0.0137 0.6803; 0.7258 0.2404 0.6634; 0.2472 0.3476 0.6427; 0.3978 0.7381 0.6376; 0.8958 0.7309 0.6364; 0.4646 0.0377 0.5930; 0.9671 0.0497 0.5910; 0.6193 0.4312 0.5888; 0.1333 0.5307 0.5665; 0.8153 0.7644 0.5479; 0.3301 0.8606 0.5265; 0.9783 0.2465 0.5236; 0.4788 0.2559 0.5219; 0.5473 0.5544 0.4780; 0.0477 0.5638 0.4763; 0.6959 0.9496 0.4735; 0.2107 0.0459 0.4521; 0.8927 0.2795 0.4335; 0.4067 0.3791 0.4112; 0.0589 0.7605 0.4090; 0.5614 0.7726 0.4069; 0.1300 0.0793 0.3635; 0.6280 0.0721 0.3623; 0.7787 0.4625 0.3573; 0.3000 0.5698 0.3367; 0.9739 0.7965 0.3197; 0.1287 0.2749 0.2981; 0.4749 0.9167 0.2966; 0.6439 0.2965 0.2900; 0.2449 0.6154 0.2509; 0.7345 0.6232 0.2475; 0.8745 0.9821 0.2430", "Hf": "0.0597 0.2852 0.7011; 0.1604 0.7619 0.6932; 0.6185 0.4987 0.6519; 0.7049 0.9721 0.6434; 0.1619 0.8018 0.5845; 0.2506 0.2785 0.5794; 0.6954 0.0188 0.5362; 0.7839 0.4918 0.5301; 0.2421 0.3185 0.4698; 0.3306 0.7915 0.4638; 0.7754 0.5317 0.4206; 0.8641 0.0084 0.4154; 0.3210 0.8381 0.3566; 0.4074 0.3115 0.3481; 0.8654 0.0483 0.3068; 0.9663 0.5250 0.2989"}}, "run_times": ["a crystal's r²SCAN+rVV10 relaxation in VASP, with steps from PET-MAD (12 atoms): 473 s on 16 vCPUs (AMD EPYC).", "a search of the faces with the learned potential PET-MAD, 8 runs (48 to 66 atoms): 143 to 714 s each on 16 vCPUs (AMD EPYC, Intel Xeon).", "a film's r²SCAN+rVV10 relaxation in VASP, with steps from PET-MAD, 4 runs (48 to 66 atoms): 497 to 915 s each on 16 vCPUs (AMD EPYC, Intel Xeon).", "relaxations with the learned potential PET-MAD, 5 runs (48 to 66 atoms): 19 to 45 s each on 8 vCPUs (AMD EPYC).", "a film's single points in VASP, in r²SCAN+rVV10, r²SCAN, PBEsol and the LDA, with Bader's charges by critic2, 2 runs (48 to 66 atoms): 893 to 1,394 s each on 16 vCPUs (AMD EPYC, Intel Xeon).", "a film's one-shot HSE06 single point in VASP, after one in r²SCAN+rVV10, 2 runs (48 to 66 atoms): 683 to 776 s each on 16 vCPUs (AMD EPYC, Intel Xeon).", "a crystal's single points in VASP, in r²SCAN+rVV10, r²SCAN, PBEsol and the LDA, with Bader's charges by critic2 (12 atoms): 161 s on 8 vCPUs (AMD EPYC).", "a crystal's one-shot HSE06 single point in VASP, after one in r²SCAN+rVV10, 2 runs (12 atoms): 135 to 168 s each on 8 vCPUs (AMD EPYC).", "a crystal's single points in VASP, in r²SCAN+rVV10, r²SCAN, PBEsol and the LDA, with Bader's charges by critic2 (12 atoms): 176 s on 16 vCPUs (AMD EPYC).", "a film's HSE06 single point in VASP, after one in r²SCAN+rVV10 (48 atoms): 2,405 s on 32 vCPUs (Intel Xeon).", "a crystal's HSE06 single point in VASP, after one in r²SCAN+rVV10 (12 atoms): 1,142 s on 32 vCPUs (AMD EPYC).", "a molecule's r²SCAN+rVV10 relaxation in VASP, and its single points in the other functionals (3 atoms): 457 s on 16 vCPUs (AMD EPYC)."]}